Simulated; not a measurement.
{"formula": "CoP3", "space_group": "Im-3", "property": "point defect", "of": {"defect": "Si on P's site"}, "method": {"name": "HSE06 supercell at one k-point, with the atoms held where r²SCAN left them after a search in PBEsol, and corrected for its size", "program": "VASP 6.6.1, with our DFT code for the band gap and the permittivities, and pydefect 0.10.1 for the correction", "known_error": "Only two deep acceptors' levels were checked, which were 0.06 and 0.13 eV deeper than measured; those tests had no host whose gap r²SCAN closes."}, "notes": ["This method can miss carriers that trap themselves on low-spin Co in its oxides, so it may miss one on Co here, and a shallow level may in truth be deep.", "A shallow level's depth isn't the hybrid's own, since the model takes its mass and permittivity from the study in r²SCAN. HSE06 may make the gap of a non-magnetic compound of Co far too wide, as it does pyrite's by over 1 eV, so levels may lie nearer one edge or both than is given."], "caution": "Some of these results are doubtful; see the notes after them.", "structure": {"cell": {"a": 7.69}, "sites": [["Co", "8c", 0.25, 0.25, 0.25], ["P", "24g", 0, 0.1455, 0.3478]], "relaxed_in": "r²SCAN", "starting_structure": "a measured one from the Crystallography Open Database"}, "values": {"host_band_gap_eV": 0.19, "stable_charges": [0, -1], "transition_levels": [{"charges": "0/-1", "above_valence_band_eV": 0.0, "below_conduction_band_eV": 0.19, "kind": "shallow acceptor"}]}, "ground_state": {"method": "r²SCAN", "program": "our DFT code", "energy_above_hull_meV_per_atom": 0, "magnetic_order": "none"}, "notes_on_the_results": {"notes": ["Charges from +1 to −1 were calculated, in a supercell of 64 atoms whose images lie 10.9 Å apart. There, at one mean-value k-point, away from Γ, VASP relaxed eight defect structures with PBEsol, and then, with r²SCAN, the best at each charge that the defect held. A relaxation stops, often at its first step in the second functional, once it is predicted to gain under 4 meV more in the first or 8 meV in the second, and that gain is counted. One that runs out of steps may have up to 50 meV left. The size correction (after Kumagai and Oba) uses a static permittivity of 16.8, from our DFT code's perturbation theory with r²SCAN. That functional gives this crystal next to no gap, so the permittivity is a rough one, from a coarse k-mesh that avoids the points of high symmetry, and with the response to a field in HSE06.", "VASP then ran HSE06 on two of the defect's structures and on the perfect cell, with the atoms held. Those are the states that were stable in r²SCAN or might become so, and the hybrid hasn't tested any other charge. The valence-band top is the perfect cell's highest level, moved by r²SCAN's step from its k-point to the true top, and the gap of 0.2 eV is HSE06's by our DFT code.", "As the Fermi level rises through the gap, the defect's charge goes from 0 to −1. (0/−1) is shallow: no deeper state of its hole was found, and a hydrogen-like model with a calculated band mass of 0.16 free-electron masses binds it by under 0.01 eV. No positive state was found to be stable in the gap.", "Counting from the valence-band top, the study from r²SCAN's energies, in the same gap, has (0/−1) shallow, under 0.01 eV from the valence-band top by a hydrogen-like model.", "At a charge of −1, it has 2 Co at 2.25 Å and 2 P at 2.27 to 2.36 Å, where P had 2 Co at 2.22 Å and 2 P at 2.24 to 2.34 Å.", "In HSE06 some of the charge is in a band at a charge of 0, so that state is left out.", "These further numbers aren't settled. A state at a charge of 0 isn't counted, since some of the charge is in a band. If it is counted, then by HSE06's own states, at 0 and −1, (0/−1) lies 0.65 eV inside the valence band. The energy of so spread a hole depends on the cell. At its one k-point, the perfect crystal's highest filled level lies 1.04 eV below the valence-band top, and the hole gains up to 0.14 eV by exchange with itself.", "With so narrow a gap in r²SCAN the bands are far from parabolic, so the band mass is rough, and so is a shallow level's depth. Only the nearest neighbours are listed, so longer bonds may be left out.", "In r²SCAN the crystal's bands meet or nearly do, so its step to the valence-band top is rough.", "The remaining notes are on the crystal's structure and ground state.", "The ground state's bands, in r²SCAN, touch or overlap only slightly, and that functional can close a real gap."]}, "run_times": {"this_property": ["Our DFT code, r²SCAN single point (16 atoms, 4×4×4 k-mesh): 7 s on 4 vCPUs (AMD EPYC).", "Our DFT code, HSE06 single point with band energies, 2 runs (16 atoms, 4×4×4 k-mesh): 35 s (bands at 1 k-point) and 47 s (bands at 2 k-points) on 16 vCPUs (AMD EPYC).", "Our DFT code, r²SCAN single point with band energies (16 atoms, 5×5×5 k-mesh, bands at 4 k-points): 6 s on 4 vCPUs (AMD EPYC).", "Our DFT code, r²SCAN DFPT permittivity and Born charges with their ground state (16 atoms, 32 k-points): 5.9 min on 4 vCPUs (AMD EPYC).", "Our DFT code, HSE06 DFPT permittivity and Born charges with their ground state (16 atoms, 32 k-points): 19 min on 16 vCPUs (AMD EPYC).", "Our DFT code, r²SCAN DFPT Γ-point phonons with their ground state (16 atoms, 32 k-points): 17 min on 16 vCPUs (AMD EPYC).", "pydefect, finite-size charge corrections, 8 runs: 2 to 3 s each on 4 vCPUs, summing to 19 s.", "Its runs, timed or not, include those on the perfect crystal, and the semilocal search for the defect's structures."]}}